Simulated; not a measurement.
{"formula": "Sr11In7", "space_group": "Fm-3m", "property": "relaxed structure and formation energy", "method": {"name": "r²SCAN", "program": "dft", "known_error": "On alloys and other crystals with few anions or none in our tests, it missed measured formation enthalpies by 0.05 eV per atom and volumes by 1.5% on average. Its competing phases and elements may have used one too. Put on one zero, their energies agreed within 0.13 meV per atom in nine of ten, but about one magnetic run in fifty ended in another state."}, "notes": ["A learned potential took the relaxation's first steps, and DFT finished it. No distortion of lower symmetry was looked for, except any that an order of spins or orbitals brings, so the crystal may be unstable against one.", "The hull is built from a list of measured and predicted phases of these elements, in the same method. Most of those were relaxed by a learned potential and then loosely by DFT, which in a few left the potential's cell as it was.", "The states at the Fermi level are averaged over about 0.1 eV.", "A label such as Sr1 counts that element's sites, in the structure's order.", "The formation energy is relative to fcc Sr (ferromagnetic in r²SCAN, unlike the real metal; the moments lower it by about 8 meV per atom) and tetragonal In.", "Our list of phases has no other structure of this formula, so none was compared."], "caution": "Some of these results are doubtful; see the notes after them.", "values": {"formation_energy_eV_per_atom": -0.464, "energy_above_hull_meV_per_atom": 11, "cohesive_energy_eV_per_atom": 2.49, "band_gap_eV": 0.0, "states_at_fermi_level_per_eV_per_atom": 0.36, "unenhanced_sommerfeld_coefficient_mJ_per_K2_per_mol_of_atoms": 0.86, "density_g_per_cm3": 4.15, "volume_Å3_per_atom": 39.26, "magnetic_order": "antiferromagnetic", "kind_of_order_is_decided_in_this_method": true, "net_moment_μB_per_formula_unit": 0.0, "dimensions_of_bonding": 3, "is_polar": false, "nearest_neighbours_Å": {"In–In": 3.02, "Sr–In": 3.43, "Sr–Sr": 4.0}, "neighbours": {"Sr1": "12 Sr at 4.23 Å [cuboctahedron]", "Sr2": "6 In at 3.90 Å and 8 Sr at 4.00 Å", "Sr3": "6 In (3 at 3.56 and 3 at 3.63 Å) and 7 Sr (1 at 4.00 and 6 at 4.34 Å)", "Sr4": "4 In (2 at 3.43 and 2 at 3.61 Å) and 10 Sr (1 at 4.15, 5 at 4.23 and 4 at 4.34 Å)", "In1": "9 Sr (4 at 3.61, 4 at 3.63 and 1 at 3.90 Å)", "In2": "3 In at 3.02 Å and 6 Sr (3 at 3.43 and 3 at 3.56 Å)"}, "lowest_mixture_of_other_formulas": [{"formula": "Sr3In2", "space_group": "C2/c", "share_of_atoms": 0.906, "formation_energy_eV_per_atom": -0.484, "structure_is_by_analogy": true}, {"formula": "Sr28In11", "space_group": "Imm2", "share_of_atoms": 0.094, "formation_energy_eV_per_atom": -0.388, "structure_is_from": "the Materials Project"}], "energy_above_that_mixture_meV_per_atom": 11}, "structure": {"cell": {"a": 17.815}, "sites": [["Sr", "4a", 0, 0, 0], ["Sr", "4b", 0.5, 0.5, 0.5], ["Sr", "32f", 0.3705, 0.3705, 0.3705], ["Sr", "48h", 0, 0.1677, 0.1677], ["In", "24e", 0.2813, 0, 0], ["In", "32f", 0.19, 0.19, 0.19]], "relaxed_in": "r²SCAN", "before_relaxation": {"source": "a calculated one from the Materials Project", "space_group": "Fm-3m", "cell": {"a": 17.823}, "sites": [["Sr", "4a", 0, 0, 0], ["Sr", "4b", 0.5, 0.5, 0.5], ["Sr", "32f", 0.3705, 0.3705, 0.3705], ["Sr", "48h", 0, 0.1676, 0.1676], ["In", "24e", 0.2808, 0, 0], ["In", "32f", 0.1901, 0.1901, 0.1901]]}}, "notes_on_the_results": {"notes": ["The relaxed crystal is itself among the listed phases, one from the Materials Project, and the Materials Project or the COD lists a sample in its space group.", "DFT often gives a metal weak moments that the real one lacks, so this one's may not be real."]}, "run_times": {"relaxation_and_ground_state": ["The learned potential PET-MAD, first guess at the structure, which DFT may not use (36 atoms): 13 s on 4 vCPUs (Intel Xeon).", "r²SCAN single point, 2 runs (36 atoms): 26 s (3×3×3 k-mesh, light settings) and 2.0 min (2×2×2 k-mesh, spin-polarised) on 4 vCPUs (AMD EPYC).", "r²SCAN single point, 10 runs (spin-polarised, light settings): from 20 s (36 atoms, 3×3×3 k-mesh) to 1.9 min (72 atoms, 16 k-points) on 16 vCPUs (AMD EPYC), summing to 13 min.", "r²SCAN relaxation, 3 runs (spin-polarised): from 66 s (36 atoms, 3×3×3 k-mesh, 5 steps) to 6.1 min (72 atoms, 32 k-points, 3 steps) on 16 vCPUs (AMD EPYC), summing to 9.1 min.", "r²SCAN single point with band energies (72 atoms, 32 k-points, bands at 26 k-points, spin-polarised): 6.5 min on 16 vCPUs (AMD EPYC).", "Together these used 7.7 vCPU-hours."]}}